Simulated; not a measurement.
{"formula": "CsGaAl2Cl8", "space_group": "R-3", "property": "refractive index and optical absorption", "method": {"name": "r²SCAN+rVV10 by independent particles, moved to HSE06's gap, without excitons, local fields, phonons or spin–orbit coupling", "program": "dft", "known_error": "In our tests on 54 crystals with direct gaps over 1.2 eV, it missed the refractive index measured below the gap by 3% on average, while Abbe numbers were about a quarter too high, and absorption near the edge was often only half the measured."}, "notes": ["The onsets rest on HSE06's gap, which is too narrow in such halides, and leave out excitons, which lower a real edge and so take back part of that error. In our tests on five, that gap lay from 1.5 eV under the measured edge of absorption to 0.3 above it.", "Coordinates of k are in the reciprocal axes of the conventional cell.", "The remaining notes are on the crystal's structure and ground state.", "The gap of a halide in r²SCAN+rVV10 is typically 25 to 35% too narrow, by our tests."], "values": {"refractive_index_at_long_wavelengths": 1.71, "electronic_permittivity": 2.94, "refractive_index_at_589_nm": 1.74, "refractive_index_at_589_nm_by_polarisation": {"across c": 1.75, "along c": 1.74}, "birefringence_at_long_wavelengths": 0.003, "birefringence_at_589_nm": 0.003, "abbe_number": 35, "onset_of_direct_absorption_at_1_per_μm_eV": 5.45, "onset_above_band_gap_eV": 0.03, "onset_of_direct_absorption_at_10_per_μm_eV": 5.74, "direct_absorption_at_589_nm_per_μm": 0, "efficiency_of_an_ideal_solar_cell_0.5_μm_thick_by_direct_absorption_percent": 0.0}, "structure": {"cell": {"a": 6.564, "c": 27.837}, "sites": [["Cs", "3a", 0, 0, 0], ["Ga", "3b", 0, 0, 0.5], ["Al", "6c", 0, 0, 0.2534], ["Cl", "6c", 0, 0, 0.3305], ["Cl", "18f", 0.0053, 0.3799, 0.4384]], "relaxed_in": "r²SCAN+rVV10", "starting_structure": "a calculated one from the Alexandria database"}, "ground_state": {"method": "r²SCAN+rVV10", "program": "dft", "energy_above_hull_meV_per_atom": 22, "magnetic_order": "none"}, "notes_on_the_results": {"notes": ["Every transition is moved up by 0.64 eV, which makes the least direct gap 5.43 eV, as in HSE06. That is also its band gap, to within 0.02 eV.", "The transition across r²SCAN+rVV10's least direct gap, at the zone-boundary point k = (0, 0, 1.5), is allowed: its Kane energy 2|p|²/m is 1.65 eV, as a mean over polarisations (0.00 across c and 5.0 along c).", "Some polarisation reaches 1 per μm at 5.43 eV, and at 5.68 eV all of them do, a spread of 0.25 eV. By axis, it is first reached at 5.68 eV across c and 5.43 eV along c.", "Up to 12 eV, the mean ε₂, smoothed by 0.1 eV, has peaks of 5.5 at 5.9 eV, 2.4 at 7.6 eV, 3.4 at 9.3 eV and 4.4 at 10.7 eV."]}, "run_times": {"this_property": ["HSE06 single point with band energies (12 atoms, 25 k-points, bands at 5 k-points): 13 s on 16 vCPUs (AMD EPYC).", "r²SCAN+rVV10 single point with independent-particle optics (12 atoms, 49 k-points, 104 bands, k·p interpolation between the k-points): 29 s on 4 vCPUs (Intel Xeon).", "r²SCAN+rVV10 single point with independent-particle optics (12 atoms, 49 k-points, 1 k-point for the optics, 34 empty bands): 28 s on 4 vCPUs (Intel Xeon).", "Together these used 7.3 vCPU-minutes."]}}